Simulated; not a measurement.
{"formula": "CuV3O8", "space_group": "Cm", "property": "magnetic moments under pressure", "method": {"name": "r²SCAN, from cells of slightly less and more volume with the shape and atoms relaxed, at 0 K", "program": "dft", "known_error": "In our tests of r²SCAN on three strongly magnetic metals, the net moment's fall with pressure was within 12% of the measured one in two of them, but three times too small in YFe₂, and in 29 crystals whose d ln m/d ln V was 1 or more, another meta-GGA found no magnetic order in half, and typically differed by a factor of two in the rest."}, "notes": ["The remaining notes are on the crystal's structure and ground state.", "r²SCAN binds monovalent Cu in oxides too weakly against divalent Cu and the metal, by about 0.1 eV for each Cu atom in our test against measurement. So it makes Cu₂O unstable against CuO and Cu, though the real one is stable.", "Without a U, r²SCAN can turn an insulating oxide or halide with moments into a metal.", "r²SCAN can give a metal moments that are too large, or that the real one lacks, and can choose the wrong order."], "caution": "Some of these results are doubtful; see the notes after them.", "structure": {"cell": {"a": 12.062, "b": 3.422, "c": 7.543, "beta": 108.13}, "sites": [["Cu", "2a", 0, 0, 0], ["V", "2a", 0.0827, 0, 0.5011], ["V", "2a", 0.2924, 0, 0.0593], ["V", "2a", 0.3893, 0, 0.6026], ["O", "2a", 0.0568, 0, 0.2787], ["O", "2a", 0.1499, 0, 0.9669], ["O", "2a", 0.2465, 0, 0.5872], ["O", "2a", 0.3238, 0, 0.2843], ["O", "2a", 0.4512, 0, 0.8341], ["O", "2a", 0.575, 0, 0.5771], ["O", "2a", 0.8383, 0, 1.0063], ["O", "2a", 0.9255, 0, 0.5484]], "relaxed_in": "r²SCAN", "starting_structure": "a calculated one from the Materials Project"}, "values": {"log_moment_slope_with_log_volume": null, "hydrostatic_bulk_modulus_GPa": 54.2}, "ground_state": {"method": "r²SCAN", "program": "dft", "energy_above_hull_meV_per_atom": 53, "magnetic_order": "ferrimagnetic", "kind_of_order_is_decided_in_this_method": false}, "notes_on_the_results": {"notes": ["With 2% less and more volume (steps of 0.02 in ln V), and the shape and atoms relaxed, in the same magnetic order, the pressure changes by +1.18 and −0.99 GPa, which is a bulk modulus of 54.2 GPa. Each 1% of volume changes a by −0.20%, b by 0.10% and c by 1.05%, and the angles too.", "The integral of the spin density's size, which is 0.10 μB per atom, changes by −1.74% when squeezed and by +0.92% when stretched. Those make no single slope, as where the spin state changes. The squeezed side alone gives a d ln m/d ln V of 0.87 and the stretched side 0.46, and neither counts as a result.", "The remaining notes are on the crystal's structure and ground state.", "The crystal's relaxation moved far from the starting structure.", "Another structure of this formula, one from OQMD in space group C2/m, lies 13 meV per atom below the crystal.", "The magnetic order is undecided, since the lowest states are too close to rank with confidence."]}, "run_times": {"this_property": ["r²SCAN relaxation in a fixed cell, 9 runs (12 atoms, 768 k-points, spin-polarised): from 1.9 min (5 steps) to 2.6 min (6 steps) on 16 vCPUs (AMD EPYC), summing to 20 min."]}}